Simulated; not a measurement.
{"formula": "CrCl2", "space_group": "Pnnm", "property": "relaxed structure and ground state", "method": {"name": "r²SCAN+D4", "program": "dft", "in_general": "The crystal is relaxed with density functional theory in a plane-wave PAW code, using r²SCAN+D4, with spin. That is r²SCAN, a meta-GGA functional, with the D4 correction for dispersion forces. DFT starts from a learned potential's guess (PET-MAD or PET-OMat) where that lies near the starting structure, and from the starting structure too where the guess goes far. A few collinear magnetic orders are tried wherever a moment survives, and the relaxation keeps the starting symmetry unless such an order lowers it. All this is at 0 K, for perfectly ordered crystals, without zero-point energy, spin–orbit coupling or a Hubbard U. D4 adds an attraction between pairs of atoms, whose strength goes by their elements, their numbers of neighbours and their estimated charges, and a term for triples. For many elements the pairs' strength can change abruptly with the number of neighbours, which put steps of up to 40 meV per atom in the energies of their measured crystals as we scaled the cells. Such steps turned up with Be, Na, Mg, K, Ca, Cr, Mn, Fe, Co, Ni, Rb, Sr, Tc, Ru, Pd, In, Sn, Cs, Ba, Eu, Re, Os, Tl and Pb, though seldom with some of them. Smaller ones, of up to about 7 meV per atom, also turned up with some of the other elements, most often Mo and W."}, "notes": ["The dispersion term of r²SCAN+D4 can change abruptly with an atom's number of neighbours. As we scaled measured crystals' cells, this put steps of up to 41 meV per atom in the energies of some with Cr. We didn't check this crystal or its elements' references for such a step. One could make its cell and energy wrong."], "values": {"volume_Å3_per_atom": 22.4, "density_g_per_cm3": 3.04, "formation_energy_eV_per_atom": -1.457, "band_gap_eV": 1.4, "least_direct_gap_eV": 1.45, "magnetic_order": "antiferromagnetic", "net_spin_moment_μB_per_formula_unit": 0.0, "largest_atomic_spin_moment_μB": 3.4}, "structure": {"cell": {"a": 5.925, "b": 6.593, "c": 3.44}, "sites": [["Cr", "2a", 0, 0, 0], ["Cl", "4g", 0.2714, 0.3596, 0]], "relaxed_in": "r²SCAN+D4", "starting_structure": "a measured one from the Crystallography Open Database", "before_relaxation": {"space_group": "Pnnm", "cell": {"a": 5.957, "b": 6.621, "c": 3.48}, "sites": [["Cr", "2a", 0, 0, 0], ["Cl", "4g", 0.27, 0.359, 0]]}}, "measured": ["Measured at an unlisted temperature: a = 5.957 Å, b = 6.621 Å and c = 3.480 Å (Tracy et al., Acta Crystallographica 14, 927, 1961; COD 2310476). The relaxed volume is 2.1% smaller. In the measured cell, the relaxed fractional coordinates put every atom within 0.01 Å of its measured place."], "notes_on_the_results": {"notes": ["Relaxed CrCl₂: space group Pnnm, 6 atoms in the primitive cell, 22.40 Å³ per atom, 3.04 g/cm³", "Neighbours: Cr has 6 Cl (4 at 2.38 and 2 at 2.86 Å) [CrCl₆ octahedron, uneven bonds]. Cl has 3 Cr (2 at 2.38 and 1 at 2.86 Å, the nearest two 93° apart). The shortest Cr–Cr distance is 3.44 Å.", "Formation energy: −1.457 eV per atom, from antiferromagnetic bcc Cr (space group Im-3m) and Cl₂ molecules.", "Magnetism: antiferromagnetic, with no net moment. Spins are opposed in all of the Cr–Cr pairs at 3.44 Å and in half at 4.75 Å. The spins form (111) layers 1.4 Å apart, two up and two down. The moments within atomic spheres, whose radii are about 0.4 of each atom's shortest bond and so grow with it, are Cr ±3.40 μB.", "This is the lowest state found from 13 collinear starts. On the structure relaxed from parallel spins, rougher runs with fewer k-points give the states these energies in meV per Cr, by the share of Cr–Cr pairs that are opposed: this order (all at 3.48 Å, all at 5.93 Å and all at 6.56 Å), −7.9; all at 3.48 Å, half at 5.93 Å and all at 6.56 Å, −7.6; all at 3.48 Å, all at 5.93 Å and half at 6.56 Å, −7.5; all at 3.48 Å, half at 5.93 Å and half at 6.56 Å, −7.4; parallel, 0. With each relaxed and with the full k-points, this state lies 11.1 meV per Cr below parallel spins. The list leaves out further states, from −7.3 up.", "Band gap (r²SCAN+D4): 1.40 eV, indirect. The least direct gap is 1.45 eV. That is in the zone of the magnetic cell, which is twice as large as the crystal's primitive cell and folds its bands."]}, "run_times": {"this_calculation": ["r²SCAN+D4 single point, 17 runs (spin-polarised): from 4 s (6 atoms, 60 k-points) to 13 s (24 atoms, 24 k-points, light settings) on 4 vCPUs (AMD EPYC), summing to 1.9 min.", "r²SCAN+D4 single point, 3 runs (24 atoms, spin-polarised, light settings): from 7 s (24 k-points) to 16 s (40 k-points) on 16 vCPUs, summing to 38 s.", "r²SCAN+D4 relaxation, 2 runs (6 atoms, spin-polarised): 8 s (144 k-points, 3 steps) and 9 s (60 k-points, 7 steps) on 4 vCPUs (AMD EPYC).", "r²SCAN+D4 relaxation, 6 runs (12 atoms, spin-polarised): from 5 s (32 k-points, 3 steps) to 18 s (192 k-points, 3 steps) on 16 vCPUs, summing to 57 s.", "r²SCAN+D4 single point with band energies, 2 runs (12 atoms, 192 k-points, spin-polarised): 11 s (bands at 12 k-points) and 21 s (bands at 47 k-points) on 16 vCPUs (Intel Xeon).", "Together these used 43 vCPU-minutes."]}}